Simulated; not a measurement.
{"formula": "SnMoF5", "space_group": "C2/c", "property": "refractive index and optical absorption", "method": {"name": "r²SCAN+U by independent particles, moved to HSE06's gap, without excitons, local fields, phonons or spin–orbit coupling", "program": "dft", "known_error": "We have no test on magnets, and in our tests on 54 other crystals with direct gaps over 1.2 eV, it missed the refractive index measured below the gap by 3% on average."}, "notes": ["In a magnet one shift for all transitions is crude, and those within an ion's own shell, which colour many such crystals, are missing.", "Spin–orbit coupling, which is left out, may change the gap and this spectrum.", "The onsets share the error of HSE06's gap. In our one test on a magnet of a 4d or 5d metal HSE06's gap was about 2 eV wider than the measured one, and in 44 magnetic insulators of 3d metals it missed by 0.7 eV on average.", "Coordinates of k are in the reciprocal axes of the conventional cell.", "The remaining notes are on the crystal's structure and ground state.", "The gap in r²SCAN+U may be too narrow, but a U on Mo or W can also open a gap in a crystal that is really a metal.", "r²SCAN+U can choose the wrong magnetic order, or give one to a crystal that really has none."], "caution": "The crystal's structure or ground state is in some doubt; see the notes after the results.", "structure": {"cell": {"a": 7.388, "b": 7.553, "c": 7.712, "beta": 98.44}, "sites": [["Sn", "4e", 0, 0.5402, 0.25], ["Mo", "4a", 0, 0, 0], ["F", "4e", 0, 0.1028, 0.25], ["F", "8f", 0.0974, 0.2369, 0.6168], ["F", "8f", 0.2702, 0.0703, 0.0103]], "relaxed_in": "r²SCAN+U (U = 2.7 eV on Mo)", "starting_structure": "a calculated one from the Alexandria database"}, "values": {"refractive_index_at_long_wavelengths": 1.76, "electronic_permittivity": 3.08, "refractive_index_at_589_nm": 1.8, "refractive_index_at_589_nm_by_polarisation": {"along b": 1.75, "along a": 1.81, "perpendicular to the ab plane": 1.83}, "birefringence_at_long_wavelengths": 0.061, "birefringence_at_589_nm": 0.072, "abbe_number": 25, "onset_of_direct_absorption_at_1_per_μm_eV": 4.19, "onset_above_band_gap_eV": 0.34, "onset_of_direct_absorption_at_10_per_μm_eV": 4.7, "direct_absorption_at_589_nm_per_μm": 0, "efficiency_of_an_ideal_solar_cell_0.5_μm_thick_by_direct_absorption_percent": 0.0}, "ground_state": {"method": "r²SCAN+U", "program": "dft", "energy_above_hull_meV_per_atom": 23, "magnetic_order": "antiferromagnetic"}, "notes_on_the_results": {"notes": ["Every transition is moved up by 0.16 eV, which makes the least direct gap 3.88 eV, as in HSE06. The band gap in HSE06 is 3.85 eV, and without phonons nothing is absorbed between the two.", "The transition across r²SCAN+U's least direct gap, at the zone-boundary point k = (0.5, 0.5, 0), is forbidden or nearly so: its Kane energy 2|p|²/m is under 0.01 eV. The first transition at that point whose mean Kane energy is 1 eV or more lies 1.11 eV higher.", "Direct absorption that is under 1 per μm, but can still matter in a thick piece, begins at the least direct gap of 3.88 eV.", "Some polarisation reaches 1 per μm at 4.15 eV, and at 4.36 eV all of them do, a spread of 0.22 eV. The first polarisation lies at 20° from c and the last along b, 90° apart.", "Up to 11 eV, the mean ε₂, smoothed, has peaks of 3.0 at 6.1 eV and 3.3 at 9.2 eV.", "The remaining notes are on the crystal's structure and ground state.", "The crystal's relaxation moved far from the starting structure."]}, "run_times": {"this_property": ["HSE06 single point with band energies (14 atoms, 30 k-points, bands at 4 k-points, spin-polarised): 34 s on 16 vCPUs (AMD EPYC).", "PBEsol+U single point (14 atoms, 16 k-points, spin-polarised): 10 s on 4 vCPUs (AMD EPYC).", "HSE06 single point (14 atoms, 30 k-points, spin-polarised): 2.5 min on 16 vCPUs (AMD EPYC).", "r²SCAN+U single point with independent-particle optics, 2 runs (14 atoms, 192 k-points, spin-polarised): 56 s (1 k-point for the optics, 36 empty bands) and 17 min (55 empty bands) on 16 vCPUs (AMD EPYC).", "Together these used 5.6 vCPU-hours."]}}